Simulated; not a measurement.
{"material": "amorphous Si₅₅Sr₂₄Na₂₁ oxide", "nominal_atomic_percent": {"Na": 8.59, "O": 59.1, "Si": 22.49, "Sr": 9.82}, "how_its_cells_were_made": "The learned potential PET-MAD-S 1.6 cooled 6 melts of about 98 atoms (starting temperature 3600 to 4200 K) at 79 to 92 K/ps, with its pressure corrected to DFT's, to 45% of their starting temperature, and then to 300 K in a few ps. VASP, in r²SCAN+rVV10 without spin, then relaxed each glass's atoms and volume at 0 K. Springs kept the hot anions from pairing. So fast a quench leaves more disorder than a real glass has, and the composition may really crystallise or unmix.", "cell": "Number 3 of 6. One cell's values scatter about the glass's.", "atoms_in_the_cell": {"Na": 10, "O": 61, "Si": 23, "Sr": 10}, "structure": {"method": "A learned potential's quench, last relaxed in r²SCAN+rVV10 by our DFT code.", "cubic_cell_side_angstrom": 11.612, "positions_angstrom": {"Na": [[11.33, 5.74, 6.6], [7.57, 0.71, 8.97], [6.49, 8.97, 6.6], [9.42, 6.32, 1.47], [7.0, 9.54, 2.6], [10.62, 7.46, 4.16], [7.07, 2.91, 10.86], [7.77, 7.25, 4.48], [9.84, 4.6, 9.96], [7.06, 0.93, 5.58]], "O": [[2.75, 3.05, 6.86], [6.49, 10.4, 0.59], [10.66, 10.03, 3.56], [8.44, 2.81, 9.17], [4.79, 1.88, 5.7], [5.79, 6.78, 6.88], [2.8, 0.74, 0.56], [11.06, 9.24, 1.01], [0.49, 9.08, 9.87], [0.56, 3.08, 5.5], [9.78, 1.43, 7.38], [1.05, 2.62, 11.55], [4.94, 8.18, 2.21], [0.81, 1.21, 7.33], [3.25, 8.25, 4.26], [3.97, 0.46, 8.32], [4.16, 0.56, 3.45], [8.44, 10.85, 10.51], [7.33, 5.31, 1.11], [8.22, 8.29, 7.98], [9.04, 10.77, 1.51], [9.4, 6.85, 6.1], [1.35, 4.37, 1.77], [4.81, 9.6, 8.33], [1.24, 0.32, 10.15], [4.28, 3.33, 1.38], [11.45, 2.18, 3.09], [6.42, 11.36, 7.29], [7.65, 5.06, 4.77], [11.35, 4.81, 3.83], [4.14, 5.96, 1.29], [11.02, 11.35, 5.73], [10.91, 8.29, 7.64], [7.9, 3.06, 6.56], [5.6, 1.3, 10.27], [4.1, 10.97, 5.97], [0.04, 5.17, 11.19], [7.69, 5.96, 10.12], [5.88, 7.29, 11.5], [2.31, 1.11, 5.15], [5.05, 6.44, 4.31], [7.23, 2.62, 3.94], [3.11, 2.24, 9.98], [2.68, 4.7, 11.19], [5.98, 8.89, 4.46], [3.35, 8.25, 11.61], [10.03, 4.23, 7.65], [4.9, 4.41, 5.97], [0.14, 6.75, 2.2], [10.88, 10.83, 8.31], [2.19, 5.8, 3.75], [3.19, 6.39, 6.11], [4.99, 2.89, 8.19], [0.93, 7.61, 5.28], [1.58, 9.75, 7.58], [8.63, 11.54, 4.4], [9.62, 3.12, 4.67], [9.28, 9.4, 5.79], [7.67, 1.18, 0.72], [8.98, 8.27, 2.58], [5.41, 4.73, 10.99]], "Si": [[6.67, 5.81, 11.33], [0.22, 9.43, 8.33], [4.83, 8.03, 3.83], [4.47, 1.73, 9.25], [4.5, 7.49, 0.79], [8.06, 3.54, 4.98], [4.1, 4.57, 0.37], [2.32, 6.99, 4.87], [9.8, 10.61, 4.86], [11.16, 3.25, 4.23], [4.38, 3.09, 6.72], [0.85, 5.51, 2.84], [1.6, 2.11, 6.25], [9.94, 9.47, 2.12], [9.12, 2.92, 7.74], [9.43, 8.21, 6.94], [7.85, 11.22, 0.35], [2.05, 1.43, 10.92], [3.94, 0.68, 5.0], [4.78, 6.05, 5.93], [11.01, 0.43, 7.23], [4.9, 10.98, 7.5], [1.19, 4.24, 0.11]], "Sr": [[2.22, 2.04, 2.47], [6.84, 8.98, 9.83], [7.76, 5.68, 7.6], [9.04, 1.49, 2.69], [10.84, 10.93, 10.9], [2.86, 10.04, 9.76], [5.94, 4.51, 2.99], [1.65, 9.98, 5.28], [5.14, 0.83, 1.09], [0.93, 7.54, 0.08]]}}, "density": {"method": "The volume that VASP's r²SCAN+rVV10 gave after the learned potential's quench.", "known_error": "It was 4% from the measured density (root mean square) in 45 oxide glasses and dense films.", "g_per_cm3": 2.89}, "thermal_conductivity": {"method": "Calculated by the harmonic theory of Allen and Feldman, in r²SCAN+rVV10 without spin, by our plane-wave PAW DFT code. That relaxed the cell's atoms again at its volume, to 0.003 eV/Å, and found its force constants by perturbation theory, at 500 eV and Γ. They were interpolated to 4×4×4 wavevectors, with the long-ranged forces of the Born charges. A mode's diffusivity sums its couplings to the others by the heat flux, and we gave that sum's delta function a Gaussian's standard deviation of 1.2 meV, which is four spacings of the lower half of the modes. The modes have Bose–Einstein statistics, and the structure is frozen at every temperature. Anharmonicity, the long free paths of sound waves, any electrons' heat and a film's interfaces are left out.", "known_error": "It usually reads low, and it failed its check on films. For about 55 bulk oxide glasses at room temperature, it gave a median 0.8 of the measured value, and 0.65 to 1.1 for eight in ten. About a quarter of those were measured as diffusivities, which we multiplied by our own heat capacities. For 19 oxide and nitride films the median was 0.8 too, but that range was 0.5 to 1.6, and it predicted the changes between one laboratory's films no better than assuming none. In–Zn and In–Ga–Zn oxides read 0.45 to 0.75, and no oxide of Hf or Zr could be checked. Other temperatures are nearly unchecked, and the cold values can be much lower still, as Si₃N₄'s was at 100 K.", "at_300_k_w_per_m_k": 0.548, "along_x_y_and_z_at_300_k_w_per_m_k": [0.585, 0.485, 0.573], "by_temperature_w_per_m_k": {"100 K": 0.346, "150 K": 0.431, "200 K": 0.484, "250 K": 0.52, "300 K": 0.548, "400 K": 0.586, "500 K": 0.61, "600 K": 0.626}}, "dielectric_response": {"method": "Perturbation theory in r²SCAN+rVV10 by our DFT code, on a shifted 2×2×2 mesh, with the ions' part from the harmonic modes at Γ. One soft mode can dominate that part in a cell.", "known_error": "These weren't themselves checked against measurements. In 356 oxide cells both constants were a median 2% above those of a method in VASP, whose static constant erred by about 25% against measured oxides. That one was 1.6 to 1.8 times too high for five of nine films with much La or Zr, and only 0.4 to 0.6 of the four highest measured constants, those of Nb₂O₅, SrTa₂O₆, LaLuO₃ and a bismuth borate.", "electronic_dielectric_constant": 2.38, "static_dielectric_constant": 6.3, "mean_born_charges_e": {"Na": 1.06, "O": -1.67, "Si": 2.95, "Sr": 2.35}}, "run_times": ["r²SCAN+rVV10 relaxation, perturbation theory with a field and Allen–Feldman sums in our DFT code (104 atoms): 574 s on 16 vCPUs (AMD EPYC)."]}